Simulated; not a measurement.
{"formula": "AgInP2Se6", "space_group": "P-31c", "property": "point defect", "of": {"defect": "Se vacancy"}, "method": {"name": "r²SCAN+rVV10 supercell at one k-point, searched from several starting structures in PBEsol, corrected for its size, and set against HSE06's band edges", "program": "VASP 6.6.1, with our DFT code for the band edges and the permittivity, and pydefect 0.10.1 for the correction", "known_error": "Seven anion vacancies' levels were 0.6 eV from measured ones on average; formation energies were 0.5 eV off for Schottky and Frenkel pairs, nearly all in halides, and a like calculation of neutral oxygen vacancies was 0.8 eV off."}, "notes": ["Charges from +4 to 0 were calculated, in a supercell of 60 atoms whose images lie 11.2 Å apart. There, at one mean-value k-point, away from Γ, VASP relaxed five defect structures with PBEsol, and then, with r²SCAN+rVV10, the best at each charge that the defect held. A relaxation stops, often at its first step in the second functional, once it is predicted to gain under 4 meV more in the first or 8 meV in the second, and that gain is counted. One that runs out of steps may have up to 50 meV left. The size correction (after Kumagai and Oba) uses a static permittivity of 6.7 to 16.1 by axis.", "The remaining notes are on the crystal's structure and ground state.", "r²SCAN+rVV10 puts Cu's and Ag's filled d levels too high, so such a compound's gap is typically 0.6 to 1.1 eV too narrow, and can close."], "caution": "Some of these results are doubtful; see the notes after them.", "values": {"host_band_gap_eV": 1.45, "stable_charges": [0], "further_charges_may_be_stable": true, "transition_levels": [], "formation_energy_with_fermi_level_at_valence_band_top_eV": {"0": 0.61}, "formation_energy_with_fermi_level_in_mid_gap_eV": 0.61, "growth_for_these_energies": {"favours_the_defect": "most", "chemical_potentials_from_elements_at_0_K_eV": {"Se": -0.28}, "in_equilibrium_with": ["solid Ag₃P₁₁ from the Materials Project", "solid AgIn₃Se₅ (structure by analogy)", "solid AgInSe₂ from the Materials Project"]}, "opposite_growth": {"chemical_potentials_from_elements_at_0_K_eV": {"Se": 0.0}, "in_equilibrium_with": ["elemental Se"], "adds_to_formation_energy_eV": 0.28}}, "structure": {"cell": {"a": 6.492, "c": 13.416}, "sites": [["Ag", "2c", "1/3", "2/3", 0.25], ["In", "2a", 0, 0, 0.25], ["P", "4f", "1/3", "2/3", 0.6656], ["Se", "12i", 0.0159, 0.3373, 0.6183]], "relaxed_in": "r²SCAN+rVV10", "starting_structure": "a measured one from the Crystallography Open Database"}, "ground_state": {"method": "r²SCAN+rVV10", "program": "our DFT code", "energy_above_hull_meV_per_atom": 0, "magnetic_order": "none"}, "notes_on_the_results": {"notes": ["Aligned by the mean electrostatic potential, HSE06's valence-band top lies 0.35 eV below r²SCAN+rVV10's, and its conduction-band bottom 0.19 eV above r²SCAN+rVV10's, whose gap is 0.91 eV with the supercell's settings. Unless it is said below, a deep level stays put while those edges move, so its depth changes by that edge's shift.", "The defect is neutral at every Fermi level, with no level in the gap.", "At a charge of 0, its nearest P (at first 2.19 Å away) moves about 0.25 Å inwards.", "No run was made at a negative charge, since the search stops where PBEsol shows no level of the defect's own for more electrons, so such a state isn't ruled out."]}, "run_times": {"this_property": ["Our DFT code, r²SCAN single point, 2 runs (20 atoms): 15 s (32 k-points) and 25 s (108 k-points) on 4 vCPUs (AMD EPYC).", "Our DFT code, r²SCAN single point with band energies, 5 runs (20 atoms, 75 k-points): from 8 s (bands at 15 k-points) to 16 s (bands at 55 k-points) on 16 vCPUs (AMD EPYC), summing to 51 s.", "Our DFT code, HSE06 single point with band energies (20 atoms, 48 k-points, bands at 2 k-points): 2.8 min on 32 vCPUs (AMD EPYC).", "Our DFT code, HSE06 single point (20 atoms, 48 k-points): 3.5 min on 16 vCPUs (AMD EPYC).", "Our DFT code, r²SCAN single point with band energies (20 atoms, 48 k-points, bands at 4 k-points): 24 s on 4 vCPUs (AMD EPYC).", "Our DFT code, r²SCAN DFPT Γ-point phonons, permittivity and Born charges with their ground state (20 atoms, 75 k-points, further k-points of its own for the field's response): 3.4 min on 16 vCPUs (AMD EPYC).", "pydefect, finite-size charge corrections, 4 runs: 2 s each on 4 vCPUs (AMD EPYC), summing to 8 s.", "Its runs, timed or not, include those on the perfect crystal, and any on an element, but not those behind its hull of competing phases."]}}